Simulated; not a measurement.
{"step": "CHNH2* → NH2* + CH*", "face": "C54-TiSi₂(131)", "about": "Part of a network of reactions for the thermal atomic layer deposition of TiSi2 on itself. The slab was cut from the crystal at rev-vdW-DF2's lattice (a = 4.805, b = 8.267, c = 8.541 Å), and is 7.5 Å thick, with its lowest 50% of atoms held and Si and Ti outermost. In rev-vdW-DF2 its surface energy is 10% above that of the lowest face that was tried, (111), at chemical potentials midway between those of the film's equilibria with its two neighbouring solids. In rev-vdW-DF2's tests of this slab with Cl, CO and an adatom, a finer k-mesh than the energies' moved an energy of adsorption by up to 0.01 eV (0.8%), a wider cell (where the site was the same) by 0.008 eV (0.5%), and more held layers by 0.01 eV (0.7%), where the percentages are of those energies' mean size. By rev-vdW-DF2's static energies this ending would take up more Si even at the film's Si-poor limit, so a lone fragment here binds to a face that would probably be partly covered. The film is taken to be this form of the crystal, though it may grow in another, or be amorphous.", "method": "Plane-wave PAW DFT in our DFT code. rev-vdW-DF2 made the structures and vibrations, from starts that learned potentials proposed, and r²SCAN+rVV10, optB88-vdW and RPBE are single points on those structures. optB88-vdW is close kin to rev-vdW-DF2, so their agreement shows little, and RPBE has no dispersion, so it binds large fragments too weakly. A star marks what is adsorbed. Each fragment is alone in its cell on a clean face, where a film that grows is crowded and rough. Energies are electronic, with no zero-point energy unless they say so. The slab is Ti24Si48, with its lowest 36 atoms held, in a cell of 1.11 nm² by 22.5 Å, with a dipole correction. Its k-mesh is 2×2 shifted for structures and 3×3 shifted for energies, which are extrapolated from a Gaussian smearing of 0.2 eV. Each energy had a search for lower electronic states. rev-vdW-DF2's also tested for a magnet, and the other methods have spin only where it found one. Wavenumbers are with the slab held still, so by the reduced mass the stretch of a bond to one of its atoms is too low, by up to about half where that atom is much the lighter. Reactants and products are each at their lowest found, and apart, from runs that aren't among those timed here. Atoms count as bonded within 1.22 times the sum of their covalent radii plus 0.1 Å, and hollows of different stacking aren't told apart.", "search": "The learned potential PET-MAD began 18 scans and 40 guesses with the bonds half made, and refined the lowest, which it also tried at 24 other places. Another learned potential climbed from 32 copies of the lowest tops. DFT tried 2 of the lowest paths, and a lower one may exist. Moves between sites and conformers are taken to be faster than the step. One calculator jumped between all these structures, which is the likely cause of any warning on its trajectory's energy.", "known_errors": ["Against 15 barriers of small molecules on Ru, Rh, Ir and NiAl, derived from measurements (three are those of functionals that match molecular beams, one of them RPBE), the mean absolute error was 0.41 eV (46% of the mean size) in rev-vdW-DF2, 0.50 (55%) in r²SCAN+rVV10, 0.35 (39%) in optB88-vdW and 0.16 (18%) in RPBE. On average rev-vdW-DF2 put the 7 from the gas 0.56 eV (77%) too low, the 5 splittings on the surface 0.29 eV (31%) too low and the 3 recombinations 0.28 eV (22%) too high. In rev-vdW-DF2, 29 differences between them of over 0.2 eV (0.87 on average) were 58% off, and 86% had the right sign. So rev-vdW-DF2 missed our pass mark (0.2 eV and 25%, with differences under 50% off and 85% right in sign). RPBE met it. Trends between faces are barely tested. No measured case had a halogen, a precursor or a large ligand, or was on Mo or a silicide.", "A random 162 steps were searched again on PET-MAD alone, about three times as hard and from another seed. In rev-vdW-DF2 its top was over 0.1 eV lower (about 14% of a typical barrier) in 24, and that much higher in 11. Only 10 of the lower ones were converged saddles that lead to the products, and those were at most 0.5 eV lower.", "As a test of the program alone, VASP made r²SCAN+rVV10 single points on the same structures for 1099 steps of smaller fragments without spin. Its barriers differed from our DFT code's by a mean 0.004 eV (0.6% of their mean size), and by at most 0.03."], "outcome": "The top is a saddle that was converged on DFT's forces, with a negative curvature along its mode. DFT relaxations from its two sides gave the structures before and after it. Those could stop at 0.05 eV/Å, so either may be a shelf and no true minimum.", "top_above_the_reactants_eV": {"rev-vdW-DF2": 0.78, "r²SCAN+rVV10": 0.83, "optB88-vdW": 0.72, "RPBE": 0.72, "range": "0.11 eV, 14% of their mean size (0.11 eV without RPBE)"}, "reaction_energy_eV": {"rev-vdW-DF2": -0.69, "r²SCAN+rVV10": -0.85, "optB88-vdW": -0.81, "RPBE": -0.68, "range": "0.17 eV, 22% of their mean size (0.16 eV without RPBE)", "signs": "agree"}, "rates": {"about": "By transition-state theory, at kT/h over the highest in free energy of the top and the two sides, with no tunnelling, diffusion or count of equivalent paths. Where two fragments meet, a constant is per site, and is to be multiplied by both coverages. The adsorbate's atoms vibrate harmonically on a rigid slab, with imaginary modes and those under 50 cm⁻¹ raised to that, which understates the entropy of what is loosely bound.", "°C": [200, 300, 400], "forward": {"rev-vdW-DF2_zero_point_change_to_the_top_eV": -0.1, "rev-vdW-DF2_prefactor_over_the_top_at_300_°C_per_s": "1.6e+13", "log10_rate_constant_per_s": {"rev-vdW-DF2": [5.8, 7.2, 8.2], "r²SCAN+rVV10": [5.2, 6.7, 7.7], "optB88-vdW": [6.5, 7.7, 8.6], "RPBE": [6.5, 7.7, 8.6], "range": [1.3, 1.0, 0.9], "range_without_RPBE": [1.3, 1.0, 0.9]}}, "backward": {"rev-vdW-DF2_zero_point_change_to_the_top_eV": -0.05, "rev-vdW-DF2_prefactor_over_the_top_at_300_°C_per_s": "1.7e+13", "log10_rate_constant_per_s": {"rev-vdW-DF2": [-2.0, 0.7, 2.6], "r²SCAN+rVV10": [-4.3, -1.2, 1.0], "optB88-vdW": [-2.6, 0.2, 2.2], "RPBE": [-1.3, 1.3, 3.1], "range": [3.0, 2.5, 2.1], "range_without_RPBE": [2.3, 1.9, 1.6]}}}, "in_rev-vdW-DF2": {"apart": {"CHNH2*": "C to 1 Si and 2 Ti; N to 1 Ti", "CH*": "C to 2 Si and 2 Ti", "NH2*": "N to 1 Si and 1 Ti"}, "along_the_path": {"before": {"eV_against_the_top_on_the_structures_mesh": -0.79, "parting_C1–N3_Å": 1.46, "bonded": "C to 1 Si and 2 Ti; N to 1 Ti"}, "top": {"eV_against_the_top_on_the_structures_mesh": 0.0, "parting_C1–N3_Å": 2.02, "bonded": "C to 1 Si and 2 Ti; N to 1 Ti"}, "after": {"eV_against_the_top_on_the_structures_mesh": -1.34, "parting_C1–N3_Å": 3.48, "bonded": "C to 1 Si and 2 Ti; N to 1 Si and 1 Ti"}}, "at_the_top": {"bonds_to_the_slab_Å": {"C1–Si(s)": [1.84], "C1–Ti(s)": [2.12, 2.4], "N3–Ti(s)": [1.98]}, "own_bonds_Å": {"C1–H2": 1.09, "N3–H4": 1.02, "N3–H5": 1.02}, "bader_charge_e": -1.43, "bader_charges_e": {"C1": -1.21, "H2": 0.06, "N3": -1.03, "H4": 0.37, "H5": 0.38}, "work_function_eV": {"clean": 4.38, "with_it": 3.91}, "d_band_centre_of_the_bonded_atoms_when_clean_eV": 1.09, "largest_move_of_a_slab_atom_Å": 0.19, "wavenumbers_cm-1": "424i 116 227 381 424 496 523 605 677 736 949 1476 3058 3384 3490", "structure_Å": "C1 0.00 0.00 1.13; H2 0.16 -0.43 2.13; N3 -1.01 1.53 1.98; H4 -1.63 1.02 2.61; H5 -0.27 1.99 2.52; Ti(s) -0.45 -1.20 -0.56; Ti(s) -1.36 1.64 0.04; Si(s) 1.35 0.61 0.04"}}, "run_times": ["a search for a fragment's poses with the learned potential PET-MAD (77 atoms): 188 s on 16 vCPUs (AMD EPYC).", "a search for a step's saddles with the learned potential PET-MAD (77 atoms): 272 s on 16 vCPUs (AMD EPYC).", "rev-vdW-DF2 search for a saddle and its ends in our DFT code, with the learned potential PET-MAD choosing the steps (77 atoms): 425 s on 16 vCPUs (AMD EPYC).", "rev-vdW-DF2 relaxation of a slab in our DFT code (72 atoms): 31 s on 16 vCPUs (AMD EPYC).", "rev-vdW-DF2 single point on a slab in our DFT code, with a search for lower electronic states, 3 runs (72 to 77 atoms): 17 to 180 s each on 16 vCPUs (AMD EPYC, Intel Xeon).", "r²SCAN+rVV10 single point on a slab in our DFT code, with a search for lower electronic states, 2 runs (72 to 77 atoms): 97 to 154 s each on 16 vCPUs (AMD EPYC, Intel Xeon).", "optB88-vdW single point on a slab in our DFT code, with a search for lower electronic states, 2 runs (72 to 77 atoms): 37 to 41 s each on 16 vCPUs (AMD EPYC, Intel Xeon).", "RPBE single point on a slab in our DFT code, with a search for lower electronic states, 2 runs (72 to 77 atoms): 38 to 55 s each on 16 vCPUs (Intel Xeon).", "searches for saddles and their ends with a learned potential, and not DFT (77 atoms): 18 s on one shared H100.", "rev-vdW-DF2 force constants of an adsorbate by finite differences in our DFT code (77 atoms): 424 s on 16 vCPUs (Intel Xeon)."]}